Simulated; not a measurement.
{"formula": "RbBSe3", "space_group": "P2_1/c", "property": "doping limits", "method": {"name": "r²SCAN+rVV10 supercells of the charged native defects, at one k-point, corrected for their size, and set against HSE06's band edges", "program": "VASP 6.6.1, with our DFT code for the band edges and the permittivity, and pydefect 0.10.1 for the correction", "known_error": "Where two crystals' limits differed by 0.75 eV or more, the one with the lower value had reached the higher measured carrier density in 26 of 26 p-type pairs, mostly against three oxides, and 36 of 47 n-type ones, and in wide gaps the limits can be too hopeful by 0.7 eV or more."}, "notes": ["A limit is the Fermi level at which the first of these native defects costs nothing, and says nothing of whether a dopant dissolves or is shallow.", "The remaining notes are on the crystal's structure and ground state.", "The gap in r²SCAN+rVV10 is typically 20 to 30% too narrow, by our tests."], "caution": "Some of these results are doubtful; see the notes after them.", "structure": {"cell": {"a": 7.211, "b": 12.312, "c": 6.169, "beta": 105.11}, "sites": [["Rb", "4e", 0.2437, 0.0764, 0.2948], ["B", "4e", 0.1982, 0.7294, 0.1789], ["Se", "4e", 0.0353, 0.6921, 0.8633], ["Se", "4e", 0.2969, 0.5872, 0.3384], ["Se", "4e", 0.4427, 0.6805, 0.6767]], "relaxed_in": "r²SCAN+rVV10", "starting_structure": "a measured one from the Crystallography Open Database"}, "values": {"host_band_gap_eV": 2.5, "p_type_limit_above_valence_band_eV": null, "n_type_limit_below_conduction_band_eV": null, "growth_for_these_limits": "the best for each doping"}, "ground_state": {"method": "r²SCAN+rVV10", "program": "our DFT code", "energy_above_hull_meV_per_atom": 0, "magnetic_order": "none"}, "notes_on_the_results": {"notes": ["The limits are from vacancies of Rb, B and Se; interstitial Rb, B and Se; the antisites Rb on B, Rb on Se, B on Rb, B on Se, Se on Rb and Se on B. Net charges are in brackets, with any spin. The elements' usual charges are no guide here, so each is taken with its electrons paired at growing charges of both signs, up to one that is too great for it, and beyond 4 only as far as its ions' full charges lead. One that involves only Rb keeps its usual charge, though. Unpaired electrons are tried where one of those states has a level for them. A listed state needn't be the defect's stable one anywhere in the gap, and at a high charge may include carriers that the host traps beside it. A defect that rebuilds its bonds in a way that wasn't calculated may cost less, which would make a limit too hopeful. The supercell has 60 atoms, and its images lie 10.6 Å apart. There, at one mean-value k-point, away from Γ, VASP relaxed 150 defect structures with PBEsol, and then, with r²SCAN+rVV10, each defect's best at each charge that it held. A relaxation stops, often at its first step in the second functional, once it is predicted to gain under 4 meV more in the first or 8 meV in the second, and that gain is counted. One that runs out of steps may have up to 50 meV left. The size correction (after Kumagai and Oba) uses a static permittivity of 6.1 to 9.7 by axis.", "Aligned by the mean electrostatic potential, HSE06's valence-band top lies 0.33 eV below r²SCAN+rVV10's, and its conduction-band bottom 0.34 eV above r²SCAN+rVV10's, whose gap is 1.82 eV with the supercell's settings. HSE06 can make a gap this wide too narrow, and both limits too hopeful. In our tests the limits were up to 0.7 eV too hopeful in main-group oxides and nitrides, and the gaps fell shortest in salts, while those of titanates and a tantalate were about right. The chemical potentials are bounded by the crystal's competing phases, calculated in our DFT code with r²SCAN+rVV10 at 0 K. Any lower form of its own formula is ignored.", "p-type limit: not settled, since the atoms didn't settle around interstitial B (3+), which might pin first. The structures that did settle put it at −0.60 eV or more, counted from the valence-band top into the gap. Only with the Fermi level at that value would interstitial B (+) and the Se vacancy (2+) cost nothing. This is with chemical potentials, counted from the elements at 0 K, of −2.41 eV for Rb, −0.54 eV for B and −0.13 eV for Se, in equilibrium with solid Rb₂B₂Se₇ from the Materials Project.", "In that growth, with the Fermi level at the valence-band top, the formation energies, in the order in which the donors would pin it, are 0.60 eV for interstitial B (+), 1.21 eV for the Se vacancy (2+), 2.57 eV for Rb on Se (3+), 2.02 eV for interstitial Se (2+), 2.02 eV for Rb on Se (2+, spin 1/2), 4.21 eV for Rb on B (4+), 3.43 eV for Rb on B (3+, spin 1/2), 1.16 eV for Rb on Se (+), 1.16 eV for Se on Rb (+), 1.18 eV for the Se vacancy (+, spin 1/2), 1.28 eV for interstitial Se (+, spin 1/2), 1.28 eV for the B vacancy (+), 1.43 eV for interstitial Rb (+), 1.69 eV for Se on B (+), 1.69 eV for B on Se (+), 3.85 eV for Rb on B (2+) and 3.07 eV for Rb on B (+, spin 1/2). Where a defect costs more at a greater charge, by these energies it never takes that charge with the Fermi level in the gap. Interstitial B (+) has 3 Se at 1.90 to 1.96 Å, and 2 Se atoms have moved 0.6 to 0.7 Å off their sites.", "n-type limit: not settled, since the whole cell rearranged around one form of the Se vacancy (4−, spin 1), the Se vacancy (5−), one form of interstitial B (3−), interstitial Se (4−), one form of Rb on Se (3−) and one form of B on Se (3−), which might pin first. The structures that did settle put it at 0.70 eV or more, counted from the conduction-band bottom into the gap. With the Fermi level at that value, the Rb vacancy (−) costs nothing. This is with chemical potentials, counted from the elements at 0 K, of −2.14 eV for Rb, −0.63 eV for B and −0.19 eV for Se, in equilibrium with solid Rb₃BSe₃ (structure by analogy) and solid Rb₂Se₃ from the Materials Project. The limit depends on how stable solid Rb₃BSe₃ really is, for which only a predicted structure was used.", "In that growth, with the Fermi level at the conduction-band bottom, the formation energies, in the order in which the acceptors would pin it, are −0.70 eV for the Rb vacancy (−), −1.77 eV for Se on Rb (3−), −0.84 eV for the B vacancy (2−, spin 1/2), −1.22 eV for the B vacancy (3−), −1.12 eV for the Se vacancy (3−, spin 1/2), −1.33 eV for the Se vacancy (4−, spin 1), −0.59 eV for the Se vacancy (2−), −0.41 eV for interstitial Se (2−), −0.18 eV for the B vacancy (−), −0.40 eV for Se on B (3−), −0.38 eV for B on Rb (3−, spin 1/2), −0.51 eV for Se on B (4−, spin 1/2), −0.36 eV for interstitial B (3−), −0.42 eV for Se on B (5−), −0.22 eV for Rb on Se (3−), −0.14 eV for Se on B (2−, spin 1/2), −0.17 eV for B on Se (3−), 0.00 eV for interstitial B (2−, spin 1/2), 0.14 eV for Rb on B (2−), 0.14 eV for Rb on Se (2−, spin 1/2), 0.10 eV for the Se vacancy (−, spin 1/2), 0.10 eV for Se on Rb (−), 0.17 eV for interstitial B (−), 0.45 eV for B on Se (2−, spin 1/2), 0.23 eV for interstitial Se (−, spin 1/2), 0.77 eV for B on Rb (2−, spin 1), 0.62 eV for Rb on Se (−), 0.65 eV for Se on B (−), 1.45 eV for Rb on B (−, spin 1/2), 1.83 eV for B on Se (−) and 3.63 eV for B on Rb (−, spin 1/2). Where a defect costs more at a greater charge, by these energies it never takes that charge with the Fermi level in the gap. For Rb on B (4−) and B on Rb (4−) there is only a rough estimate from PBEsol, by which each would pin the Fermi level later. Around the Rb vacancy (−), its 10 nearest Se (at first 3.48 to 3.84 Å away) move by under 0.05 Å on average, and its nearest B (at first 3.74 Å away) moves by under 0.05 Å on average.", "The B vacancy (3+), the B vacancy (2+), the Se vacancy (4+), the Se vacancy (3+), interstitial Se (4+), interstitial Se (3+), B on Rb (2+), B on Rb (+), B on Se (3+), B on Se (2+), Se on Rb (3+), Se on Rb (2+), Se on B (3+) and Se on B (2+) are left out, since each doesn't hold that charge here, and takes electrons from the valence band or from distant atoms. Whether a defect holds a charge was tested only in PBEsol or r²SCAN, so a state that is left out might be held with the Fermi level between r²SCAN's band edge and HSE06's. A hole or an electron in a wide orbital that is made of a band's own states is taken to move with that band's edge from r²SCAN to HSE06. The formation energies above include that change, which is 0.67 eV for interstitial Se (2+), 0.33 eV for interstitial Se (+, spin 1/2) and 0.67 eV for Rb on B (2+)."]}, "run_times": {"this_property": ["Our DFT code, r²SCAN single point (20 atoms, 18 k-points): 28 s on 4 vCPUs (AMD EPYC).", "Our DFT code, r²SCAN single point (20 atoms, 90 k-points): 13 s on 16 vCPUs (AMD EPYC).", "Our DFT code, r²SCAN single point with band energies, 3 runs (20 atoms, 18 k-points): from 12 s (bands at 24 k-points) to 17 s (bands at 60 k-points) on 16 vCPUs (AMD EPYC), summing to 42 s.", "Our DFT code, r²SCAN single point with band energies (20 atoms, 18 k-points, bands at 12 k-points): 42 s on 4 vCPUs (AMD EPYC).", "Our DFT code, HSE06 single point with band energies (20 atoms, 18 k-points, bands at 4 k-points): 1.8 min on 32 vCPUs (AMD EPYC).", "Our DFT code, r²SCAN single point with band energies (20 atoms, 40 k-points, bands at 4 k-points): 18 s on 4 vCPUs (AMD EPYC).", "Our DFT code, r²SCAN DFPT Γ-point phonons, permittivity and Born charges with their ground state (20 atoms, 40 k-points, further k-points of its own for the field's response): 3.2 min on 16 vCPUs (Intel Xeon).", "pydefect, finite-size charge corrections, 200 runs: 2 to 3 s each on 4 vCPUs, summing to 7.3 min.", "Our DFT code, r²SCAN DFPT permittivity and Born charges with their ground state (20 atoms, 40 k-points, further k-points of its own for the field's response): 66 s on 16 vCPUs (Intel Xeon).", "Our DFT code, RPA@r²SCAN dielectric matrix at one q-point with its ground state (20 atoms, 2 k-points, 2,205 empty bands, 100 eV screening cutoff): 3.9 min on 16 vCPUs (Intel Xeon).", "Our DFT code, DD-RSH-CAM single point (20 atoms, 18 k-points): 2.1 min on 32 vCPUs (Intel Xeon).", "Our DFT code, DD-RSH-CAM's screened stand-in single point with band energies (20 atoms, 18 k-points, bands at 4 k-points): 5.6 min on 32 vCPUs (Intel Xeon).", "Its runs, timed or not, include those on the perfect crystal, and any on an element, but not those behind its hull of competing phases."]}}